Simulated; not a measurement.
{"formula": "Y5Mo2O12", "space_group": "C2/m", "property": "a calculation that gave no result", "of": {"calculation": "a fit to the energies of spin orders", "settings": {"transition": "Curie"}}, "method": {"name": "a fit to the energies of spin orders, for the crystal as relaxed in r²SCAN+U (U = 2.7 eV on Mo)", "program": "The DFT code for the ground state"}, "notes": ["The remaining notes are on the crystal's structure and ground state.", "r²SCAN+U can choose the wrong magnetic order, or give one to a crystal that really has none."], "caution": "The crystal's structure or ground state is in some doubt; see the notes after the results.", "structure": {"cell": {"a": 12.273, "b": 5.713, "c": 7.51, "beta": 108.03}, "sites": [["Y", "2a", 0, 0, 0], ["Y", "4i", 0.3056, 0, 0.1397], ["Y", "4i", 0.3148, 0, 0.6776], ["Mo", "4h", 0, 0.2171, 0.5], ["O", "4i", 0.0004, 0, 0.2953], ["O", "4i", 0.4993, 0, 0.3188], ["O", "8j", 0.1549, 0.2521, 0.0752], ["O", "8j", 0.1632, 0.2552, 0.5823]], "relaxed_in": "r²SCAN+U (U = 2.7 eV on Mo)", "starting_structure": "a measured one from the Crystallography Open Database"}, "ground_state": {"method": "r²SCAN+U", "program": "dft", "energy_above_hull_meV_per_atom": 0, "magnetic_order": "ferromagnetic", "kind_of_order_is_decided_in_this_method": false}, "notes_on_the_results": {"notes": ["The calculation in r²SCAN+U (U = 2.7 eV on Mo) gave no ordering temperature. The couplings were to be fitted to the energies of collinear orders. 15 runs were made, in cells of up to 38 atoms, of which 4 are left out, for moments that changed their sizes or directions. The k-meshes have 36 to 75 points. That leaves too few to fix the couplings, so there are no values. Spins that turn over or change size with their order don't follow a Heisenberg model.", "The remaining notes are on the crystal's structure and ground state.", "The magnetic order is undecided, since the lowest states are too close to rank with confidence.", "The gap depends on the order: in r²SCAN+U and on the same k-points, another state, with opposed spins and no net moment, has a gap that is 0.05 eV wider.", "Where a spin is spread over several atoms, as here, the gap in r²SCAN+U was mostly from a tenth to nearly all of HSE06's in our tests."]}, "run_times": {"this_calculation": ["r²SCAN+U single point, 15 runs (spin-polarised): from 17 s (19 atoms, 75 k-points) to 68 s (38 atoms, 36 k-points) on 16 vCPUs, summing to 11 min."]}}